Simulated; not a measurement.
{"step": "CH2C* → CHC* + H*", "face": "tetragonal WSi₂(112)", "about": "Part of a network of reactions for the thermal atomic layer deposition of WSi2 on itself. The slab was cut from the crystal at rev-vdW-DF2's lattice (a = 3.226, c = 7.858 Å), and is 8.4 Å thick, with its lowest 57% of atoms held and Si outermost. In rev-vdW-DF2 it had the lowest surface energy of 19 endings of 9 low-index faces that aren't polar, each in its smallest cell, at chemical potentials midway between those of the film's equilibria with its two neighbouring solids. In rev-vdW-DF2's tests of this slab with Cl, CO and an adatom, a finer k-mesh than the energies' moved an energy of adsorption by up to 0.005 eV (0.3%), a wider cell (where the site was the same) by 0.04 eV (2.4%), and more held layers by 0.09 eV (5.5%), where the percentages are of those energies' mean size. Its outer atoms shift off their symmetric places, in patterns that lie within 0.02 eV a cell of one another. The film is taken to be this form of the crystal, though it may grow in another, or be amorphous.", "method": "Plane-wave PAW DFT in our DFT code. rev-vdW-DF2 made the structures and vibrations, from starts that learned potentials proposed, and r²SCAN+rVV10, optB88-vdW and RPBE are single points on those structures. optB88-vdW is close kin to rev-vdW-DF2, so their agreement shows little, and RPBE has no dispersion, so it binds large fragments too weakly. A star marks what is adsorbed. Each fragment is alone in its cell on a clean face, where a film that grows is crowded and rough. Energies are electronic, with no zero-point energy unless they say so. The slab is W24Si60, with its lowest 48 atoms held, in a cell of 1.24 nm² by 22.5 Å, with a dipole correction. Its k-mesh is 2×2 shifted for structures and 3×3 for energies, which are extrapolated from a Gaussian smearing of 0.2 eV. Each energy had a search for lower electronic states. rev-vdW-DF2's also tested for a magnet, and the other methods have spin only where it found one. Wavenumbers are with the slab held still, so by the reduced mass the stretch of a bond to one of its atoms is too low, by up to about half where that atom is much the lighter. Reactants and products are each at their lowest found, and apart, from runs that aren't among those timed here. Atoms count as bonded within 1.22 times the sum of their covalent radii plus 0.1 Å, and hollows of different stacking aren't told apart.", "search": "The learned potential PET-MAD began 18 scans and 40 guesses with the bonds half made, and refined the lowest, which it also tried at 24 other places. Another learned potential climbed from 32 copies of the lowest tops. DFT tried 2 of the lowest paths, and a lower one may exist. Moves between sites and conformers are taken to be faster than the step. One calculator jumped between all these structures, which is the likely cause of any warning on its trajectory's energy.", "known_errors": ["Against 15 barriers of small molecules on Ru, Rh, Ir and NiAl, derived from measurements (three are those of functionals that match molecular beams, one of them RPBE), the mean absolute error was 0.41 eV (46% of the mean size) in rev-vdW-DF2, 0.50 (55%) in r²SCAN+rVV10, 0.35 (39%) in optB88-vdW and 0.16 (18%) in RPBE. On average rev-vdW-DF2 put the 7 from the gas 0.56 eV (77%) too low, the 5 splittings on the surface 0.29 eV (31%) too low and the 3 recombinations 0.28 eV (22%) too high. In rev-vdW-DF2, 29 differences between them of over 0.2 eV (0.87 on average) were 58% off, and 86% had the right sign. So rev-vdW-DF2 missed our pass mark (0.2 eV and 25%, with differences under 50% off and 85% right in sign). RPBE met it. Trends between faces are barely tested. No measured case had a halogen, a precursor or a large ligand, or was on Mo or a silicide.", "A random 162 steps were searched again on PET-MAD alone, about three times as hard and from another seed. In rev-vdW-DF2 its top was over 0.1 eV lower (about 14% of a typical barrier) in 24, and that much higher in 11. Only 10 of the lower ones were converged saddles that lead to the products, and those were at most 0.5 eV lower.", "As a test of the program alone, VASP made r²SCAN+rVV10 single points on the same structures for 1099 steps of smaller fragments without spin. Its barriers differed from our DFT code's by a mean 0.004 eV (0.6% of their mean size), and by at most 0.03."], "outcome": "The top is a saddle that was converged on DFT's forces, with a negative curvature along its mode. DFT relaxations from its two sides gave the structures before and after it. Those could stop at 0.05 eV/Å, so either may be a shelf and no true minimum.", "top_above_the_reactants_eV": {"rev-vdW-DF2": 1.05, "r²SCAN+rVV10": 1.07, "optB88-vdW": 1.11, "RPBE": 1.09, "range": "0.06 eV, 6% of their mean size (0.06 eV without RPBE)"}, "reaction_energy_eV": {"rev-vdW-DF2": -0.21, "r²SCAN+rVV10": -0.32, "optB88-vdW": -0.22, "RPBE": -0.24, "range": "0.11 eV, 44% of their mean size (0.11 eV without RPBE)", "signs": "agree"}, "rates": {"about": "By transition-state theory, at kT/h over the highest in free energy of the top and the two sides, with no tunnelling, diffusion or count of equivalent paths. Where two fragments meet, a constant is per site, and is to be multiplied by both coverages. The adsorbate's atoms vibrate harmonically on a rigid slab, with imaginary modes and those under 50 cm⁻¹ raised to that, which understates the entropy of what is loosely bound.", "°C": [200, 300, 400], "forward": {"rev-vdW-DF2_zero_point_change_to_the_top_eV": -0.15, "rev-vdW-DF2_prefactor_over_the_top_at_300_°C_per_s": "5.0e+12", "log10_rate_constant_per_s": {"rev-vdW-DF2": [3.0, 4.8, 6.0], "r²SCAN+rVV10": [2.9, 4.7, 5.9], "optB88-vdW": [2.4, 4.2, 5.5], "RPBE": [2.6, 4.4, 5.7], "range": [0.6, 0.6, 0.5], "range_without_RPBE": [0.6, 0.6, 0.5]}}, "backward": {"rev-vdW-DF2_zero_point_change_to_the_top_eV": -0.04, "rev-vdW-DF2_prefactor_over_the_top_at_300_°C_per_s": "7.4e+12", "log10_rate_constant_per_s": {"rev-vdW-DF2": [-0.2, 2.1, 3.7], "r²SCAN+rVV10": [-1.5, 1.1, 2.8], "optB88-vdW": [-1.0, 1.5, 3.2], "RPBE": [-1.0, 1.5, 3.2], "range": [1.3, 1.0, 0.9], "range_without_RPBE": [1.3, 1.0, 0.9]}}}, "in_rev-vdW-DF2": {"apart": {"CH2C*": "C to 2 Si and 1 W; C to 1 W", "CHC*": "C to 2 Si and 1 W; C to 1 Si and 1 W", "H*": "H to 1 Si"}, "along_the_path": {"before": {"eV_against_the_top_on_the_structures_mesh": -1.09, "parting_C2–H3_Å": 1.1, "bonded": "C to 2 Si and 1 W; C to 1 W"}, "top": {"eV_against_the_top_on_the_structures_mesh": 0.0, "parting_C2–H3_Å": 1.44, "bonded": "C to 2 Si and 1 W; C to 1 Si and 1 W; H to 1 W"}, "after": {"eV_against_the_top_on_the_structures_mesh": -0.37, "parting_C2–H3_Å": 2.35, "bonded": "C to 2 Si and 1 W; C to 1 Si and 1 W; H to 1 Si and 1 W"}}, "at_the_top": {"bonds_to_the_slab_Å": {"C1–Si(s)": [1.87, 1.94], "C1–W(s)": [2.25], "C2–Si(s)": [1.95], "C2–W(s)": [2.3], "H3–W(s)": [1.84]}, "own_bonds_Å": {"C1–C2": 1.48, "C2–H4": 1.1}, "bader_charge_e": -2.26, "bader_charges_e": {"C1": -1.51, "C2": -0.73, "H3": -0.09, "H4": 0.08}, "work_function_eV": {"clean": 4.63, "with_it": 4.4}, "d_band_centre_of_the_bonded_atoms_when_clean_eV": -0.31, "largest_move_of_a_slab_atom_Å": 0.53, "wavenumbers_cm-1": "633i 360 451 473 573 628 729 997 1068 1101 1649 2967", "structure_Å": "C1 0.00 0.00 0.60; C2 -1.35 -0.45 0.99; H3 -2.20 0.51 0.33; H4 -1.81 -0.04 1.90; W(s) -1.29 0.16 -1.23; Si(s) 1.33 -0.87 -0.38; Si(s) 0.31 1.87 0.18; Si(s) -2.19 -1.91 0.01"}}, "doubts": ["Some of these results are doubtful; see the notes after them."], "notes_on_the_results": {"doubts": ["CH2C* moves distant atoms of the slab by up to 0.43 Å, so its energy may include a change of the face itself."]}, "run_times": ["a search for a fragment's poses with the learned potential PET-MAD (88 atoms): 200 s on 16 vCPUs (AMD EPYC).", "a search for a step's saddles with the learned potential PET-MAD (88 atoms): 956 s on 16 vCPUs (Intel Xeon).", "rev-vdW-DF2 search for a saddle and its ends in our DFT code, with the learned potential PET-MAD choosing the steps (88 atoms): 460 s on 16 vCPUs (AMD EPYC).", "rev-vdW-DF2 relaxation of a slab in our DFT code (84 atoms): 26 s on 16 vCPUs (AMD EPYC).", "rev-vdW-DF2 single point on a slab in our DFT code, with a search for lower electronic states, 3 runs (84 to 88 atoms): 18 to 395 s each on 16 vCPUs (AMD EPYC, Intel Xeon).", "r²SCAN+rVV10 single point on a slab in our DFT code, with a search for lower electronic states, 2 runs (84 to 88 atoms): 68 to 348 s each on 16 vCPUs (AMD EPYC, Intel Xeon).", "optB88-vdW single point on a slab in our DFT code, with a search for lower electronic states, 2 runs (84 to 88 atoms): 23 to 74 s each on 16 vCPUs (AMD EPYC, Intel Xeon).", "RPBE single point on a slab in our DFT code, with a search for lower electronic states, 2 runs (84 to 88 atoms): 18 to 43 s each on 16 vCPUs (AMD EPYC, Intel Xeon).", "searches for saddles and their ends with a learned potential, and not DFT (88 atoms): 15 s on one shared H100.", "rev-vdW-DF2 force constants of an adsorbate by finite differences in our DFT code (88 atoms): 333 s on 16 vCPUs (AMD EPYC)."]}